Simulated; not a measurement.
{"material": "amorphous Y₁O₁.₂₉N₀.₁₄ on 4H-SiC", "family": "amorphous insulators on GaN and silicon carbide", "design": {"channel": "4H-SiC", "host": "Y", "guest": "Y", "share": 0.1, "nitrogen": 0.1}, "what": "one periodic stack of amorphous Y₁O₁.₂₉N₀.₁₄ and 4H-SiC(0001), with two interfaces", "formula": "Y38C120H24N6O60Si120", "method": "Quenched from the melt with the learned potential PET-MAD, and partly relaxed in r²SCAN with the channel's inner planes held. The barriers use this stack's line-up, HSE06 edges for the channel, and dielectric-dependent PBE0 edges for the vibrating glass. The channel is two mirrored halves, whose backs are capped with hydrogen and face each other across a gap.", "check_against_measurements": {"summary": "Barriers for holes were compared with 18 photoemission values from three groups, mostly of simple oxides on GaN. A change of insulator within one group's values was 0.63 eV off, against 1.03 eV for predicting no change, but among the metal oxides alone it was hardly better than predicting no change. Barriers for electrons failed the same check (1.6 eV off, no better than no change), and oxynitrides, the interface's own dipole and the other properties are unchecked.", "properties": {"barrier for holes": {"bar": "missed, with an error in a change of 0.63 eV, where 0.5 was allowed and predicting no change gives 1.03", "least_change_taken_as_resolved": "0.65 eV"}}, "failed": {"barrier for electrons": "an error in a change of 1.63 eV, against a bar of 0.50 and 1.60 for predicting no change"}}, "known_limit": "Against 12 measured cases on GaN and SiC, ten of this method's conduction edges were within about 0.8 eV, as often high as low. MgO's was about 3 eV too low, and that of an oxide of Al and Ti 1.5 eV too high. So a change in the barrier for electrons between insulators was no better than predicting none.", "caveats": ["By our own rule, a cell is partly crystallised if its cations' strongest Bragg peak is over half a perfect crystal's. Glassy ones have 0.15 to 0.4 of it, and some lie between.", "The hybrid's gaps of these glasses can miss those of real films by about 2 eV either way. Silica's is 9.9 eV against a measured 8.9 (Afanas'ev and Stesmans, 2000), and MgO's barriers on GaN are 2.3 eV for holes and 0.1 for electrons, against a measured 1.2 and 2.8 (Supardan and colleagues, 2019)."], "quench_ps": 13.8, "partly_crystallised": false, "strongest_bragg_peak_of_the_cations": 0.25, "barriers_ev": {"electrons": 0.543, "holes": 0.626}, "r2scan_gap_at_one_k_point_ev": 0.835, "largest_force_left_ev_angstrom": 0.106, "structure_from_learned_potential": {"lattice_angstrom": [[9.228, 5.328, 0.0], [-9.228, 5.328, 0.0], [0.0, 0.0, 47.168]], "sites_fractional": [["Si", 0.0016, 0.4994, 0.5828], ["Si", 0.1669, 0.8334, 0.5828], ["Si", 0.0035, 0.001, 0.5766], ["Si", 0.1699, 0.3346, 0.5817], ["Si", 0.332, 0.6662, 0.5816], ["Si", 0.3377, 0.1704, 0.5827], ["Si", 0.4997, 0.5034, 0.581], ["Si", 0.6643, 0.8284, 0.5811], ["Si", 0.5047, 0.0038, 0.5848], ["Si", 0.6703, 0.3347, 0.5829], ["Si", 0.8312, 0.6689, 0.5812], ["Si", 0.8409, 0.1646, 0.581], ["C", 0.1653, 0.6671, 0.5684], ["C", 0.3347, 0.0011, 0.5696], ["C", 0.1717, 0.1693, 0.5677], ["C", 0.3332, 0.5012, 0.5672], ["C", 0.4991, 0.8352, 0.5684], ["C", 0.5032, 0.3346, 0.5684], ["C", 0.6665, 0.6651, 0.5665], ["C", 0.834, 0.9975, 0.5666], ["C", 0.6716, 0.1682, 0.5691], ["C", 0.8352, 0.5014, 0.569], ["C", 0.002, 0.8319, 0.5673], ["C", 0.0029, 0.3349, 0.5679], ["Si", 0.1663, 0.6668, 0.5282], ["Si", 0.3338, 1.0, 0.5288], ["Si", 0.1679, 0.1673, 0.5275], ["Si", 0.3333, 0.5005, 0.5278], ["Si", 0.4995, 0.8339, 0.5285], ["Si", 0.5008, 0.3334, 0.5283], ["Si", 0.6663, 0.6661, 0.5274], ["Si", 0.8332, 0.9995, 0.5271], ["Si", 0.6671, 0.1667, 0.5286], ["Si", 0.8333, 0.4998, 0.5284], ["Si", 0.0004, 0.8329, 0.5273], ["Si", 0.0005, 0.3342, 0.528], ["C", 0.1667, 0.5, 0.5144], ["C", 0.3333, 0.8333, 0.5144], ["C", 0.1667, 1.0, 0.5144], ["C", 0.3333, 0.3333, 0.5144], ["C", 0.5, 0.6667, 0.5144], ["C", 0.5, 0.1667, 0.5144], ["C", 0.6667, 0.5, 0.5144], ["C", 0.8333, 0.8333, 0.5144], ["C", 0.6667, 1.0, 0.5144], ["C", 0.8333, 0.3333, 0.5144], ["C", 0.0, 0.6667, 0.5144], ["C", 0.0, 0.1667, 0.5144], ["Si", 0.1667, 0.5, 0.4742], ["Si", 0.3333, 0.8333, 0.4742], ["Si", 0.1667, 1.0, 0.4742], ["Si", 0.3333, 0.3333, 0.4742], ["Si", 0.5, 0.6667, 0.4742], ["Si", 0.5, 0.1667, 0.4742], ["Si", 0.6667, 0.5, 0.4742], ["Si", 0.8333, 0.8333, 0.4742], ["Si", 0.6667, 1.0, 0.4742], ["Si", 0.8333, 0.3333, 0.4742], ["Si", 0.0, 0.6667, 0.4742], ["Si", 0.0, 0.1667, 0.4742], ["C", 0.1667, 0.6667, 0.4609], ["C", 0.3333, 0.0, 0.4609], ["C", 0.1667, 0.1667, 0.4609], ["C", 0.3333, 0.5, 0.4609], ["C", 0.5, 0.8333, 0.4609], ["C", 0.5, 0.3333, 0.4609], ["C", 0.6667, 0.6667, 0.4609], ["C", 0.8333, 0.0, 0.4609], ["C", 0.6667, 0.1667, 0.4609], ["C", 0.8333, 0.5, 0.4609], ["C", 0.0, 0.8333, 0.4609], ["C", 0.0, 0.3333, 0.4609], ["Si", 0.1667, 0.6667, 0.4208], ["Si", 0.3333, 0.0, 0.4208], ["Si", 0.1667, 0.1667, 0.4208], ["Si", 0.3333, 0.5, 0.4208], ["Si", 0.5, 0.8333, 0.4208], ["Si", 0.5, 0.3333, 0.4208], ["Si", 0.6667, 0.6667, 0.4208], ["Si", 0.8333, 0.0, 0.4208], ["Si", 0.6667, 0.1667, 0.4208], ["Si", 0.8333, 0.5, 0.4208], ["Si", 0.0, 0.8333, 0.4208], ["Si", 0.0, 0.3333, 0.4208], ["C", 1.0, 0.5, 0.4076], ["C", 0.1667, 0.8333, 0.4076], ["C", 0.0, 0.0, 0.4076], ["C", 0.1667, 0.3333, 0.4076], ["C", 0.3333, 0.6667, 0.4076], ["C", 0.3333, 0.1667, 0.4076], ["C", 0.5, 0.5, 0.4076], ["C", 0.6667, 0.8333, 0.4076], ["C", 0.5, 1.0, 0.4076], ["C", 0.6667, 0.3333, 0.4076], ["C", 0.8333, 0.6667, 0.4076], ["C", 0.8333, 0.1667, 0.4076], ["Si", 1.0, 0.5, 0.3675], ["Si", 0.1667, 0.8333, 0.3675], ["Si", 0.0, 0.0, 0.3675], ["Si", 0.1667, 0.3333, 0.3675], ["Si", 0.3333, 0.6667, 0.3675], ["Si", 0.3333, 0.1667, 0.3675], ["Si", 0.5, 0.5, 0.3675], ["Si", 0.6667, 0.8333, 0.3675], ["Si", 0.5, 1.0, 0.3675], ["Si", 0.6667, 0.3333, 0.3675], ["Si", 0.8333, 0.6667, 0.3675], ["Si", 0.8333, 0.1667, 0.3675], ["C", 0.1667, 0.6667, 0.3541], ["C", 0.3333, 0.0, 0.3541], ["C", 0.1667, 0.1667, 0.3541], ["C", 0.3333, 0.5, 0.3541], ["C", 0.5, 0.8333, 0.3541], ["C", 0.5, 0.3333, 0.3541], ["C", 0.6667, 0.6667, 0.3541], ["C", 0.8333, 0.0, 0.3541], ["C", 0.6667, 0.1667, 0.3541], ["C", 0.8333, 0.5, 0.3541], ["C", 0.0, 0.8333, 0.3541], ["C", 0.0, 0.3333, 0.3541], ["H", 0.1667, 0.6667, 0.3314], ["H", 0.3333, 0.0, 0.3314], ["H", 0.1667, 0.1667, 0.3314], ["H", 0.3333, 0.5, 0.3314], ["H", 0.5, 0.8333, 0.3314], ["H", 0.5, 0.3333, 0.3314], ["H", 0.6667, 0.6667, 0.3314], ["H", 0.8333, 0.0, 0.3314], ["H", 0.6667, 0.1667, 0.3314], ["H", 0.8333, 0.5, 0.3314], ["H", 0.0, 0.8333, 0.3314], ["H", 0.0, 0.3333, 0.3314], ["Si", 0.0026, 0.4992, 0.999], ["Si", 0.1647, 0.828, 0.9995], ["Si", 0.9987, 0.9997, 0.9965], ["Si", 0.1632, 0.3299, 0.0002], ["Si", 0.3342, 0.6663, 0.9985], ["Si", 0.3351, 0.1665, 0.999], ["Si", 0.4996, 0.5002, 0.0022], ["Si", 0.663, 0.836, 0.0024], ["Si", 0.5014, 0.0047, 0.0002], ["Si", 0.6718, 0.3374, 0.9992], ["Si", 0.832, 0.6657, 0.001], ["Si", 0.8333, 0.1697, 0.9993], ["C", 0.1681, 0.6646, 0.013], ["C", 0.3316, 0.9993, 0.0131], ["C", 0.1666, 0.1643, 0.0123], ["C", 0.3314, 0.4991, 0.0131], ["C", 0.4957, 0.8343, 0.014], ["C", 0.5018, 0.333, 0.0128], ["C", 0.6657, 0.6675, 0.0142], ["C", 0.8349, 0.002, 0.013], ["C", 0.6676, 0.1702, 0.0134], ["C", 0.8358, 0.501, 0.0135], ["C", 0.9994, 0.8341, 0.0126], ["C", 0.0001, 0.3336, 0.0137], ["Si", 0.1671, 0.6663, 0.0529], ["Si", 0.3327, 0.9997, 0.053], ["Si", 0.166, 0.1653, 0.0527], ["Si", 0.3329, 0.5, 0.0534], ["Si", 0.4985, 0.8336, 0.0535], ["Si", 0.5003, 0.333, 0.0533], ["Si", 0.6665, 0.6666, 0.0539], ["Si", 0.8346, 0.001, 0.0529], ["Si", 0.6671, 0.1675, 0.0532], ["Si", 0.8341, 0.4999, 0.0533], ["Si", 0.0002, 0.8341, 0.0528], ["Si", 0.9999, 0.3334, 0.0532], ["C", 0.1667, 0.5, 0.0666], ["C", 0.3333, 0.8333, 0.0666], ["C", 0.1667, 1.0, 0.0666], ["C", 0.3333, 0.3333, 0.0666], ["C", 0.5, 0.6667, 0.0666], ["C", 0.5, 0.1667, 0.0666], ["C", 0.6667, 0.5, 0.0666], ["C", 0.8333, 0.8333, 0.0666], ["C", 0.6667, 1.0, 0.0666], ["C", 0.8333, 0.3333, 0.0666], ["C", 0.0, 0.6667, 0.0666], ["C", 0.0, 0.1667, 0.0666], ["Si", 0.1667, 0.5, 0.1068], ["Si", 0.3333, 0.8333, 0.1068], ["Si", 0.1667, 1.0, 0.1068], ["Si", 0.3333, 0.3333, 0.1068], ["Si", 0.5, 0.6667, 0.1068], ["Si", 0.5, 0.1667, 0.1068], ["Si", 0.6667, 0.5, 0.1068], ["Si", 0.8333, 0.8333, 0.1068], ["Si", 0.6667, 1.0, 0.1068], ["Si", 0.8333, 0.3333, 0.1068], ["Si", 0.0, 0.6667, 0.1068], ["Si", 0.0, 0.1667, 0.1068], ["C", 0.1667, 0.6667, 0.1201], ["C", 0.3333, 0.0, 0.1201], ["C", 0.1667, 0.1667, 0.1201], ["C", 0.3333, 0.5, 0.1201], ["C", 0.5, 0.8333, 0.1201], ["C", 0.5, 0.3333, 0.1201], ["C", 0.6667, 0.6667, 0.1201], ["C", 0.8333, 0.0, 0.1201], ["C", 0.6667, 0.1667, 0.1201], ["C", 0.8333, 0.5, 0.1201], ["C", 0.0, 0.8333, 0.1201], ["C", 0.0, 0.3333, 0.1201], ["Si", 0.1667, 0.6667, 0.1602], ["Si", 0.3333, 0.0, 0.1602], ["Si", 0.1667, 0.1667, 0.1602], ["Si", 0.3333, 0.5, 0.1602], ["Si", 0.5, 0.8333, 0.1602], ["Si", 0.5, 0.3333, 0.1602], ["Si", 0.6667, 0.6667, 0.1602], ["Si", 0.8333, 0.0, 0.1602], ["Si", 0.6667, 0.1667, 0.1602], ["Si", 0.8333, 0.5, 0.1602], ["Si", 0.0, 0.8333, 0.1602], ["Si", 0.0, 0.3333, 0.1602], ["C", 1.0, 0.5, 0.1734], ["C", 0.1667, 0.8333, 0.1734], ["C", 0.0, 0.0, 0.1734], ["C", 0.1667, 0.3333, 0.1734], ["C", 0.3333, 0.6667, 0.1734], ["C", 0.3333, 0.1667, 0.1734], ["C", 0.5, 0.5, 0.1734], ["C", 0.6667, 0.8333, 0.1734], ["C", 0.5, 1.0, 0.1734], ["C", 0.6667, 0.3333, 0.1734], ["C", 0.8333, 0.6667, 0.1734], ["C", 0.8333, 0.1667, 0.1734], ["Si", 1.0, 0.5, 0.2135], ["Si", 0.1667, 0.8333, 0.2135], ["Si", 0.0, 0.0, 0.2135], ["Si", 0.1667, 0.3333, 0.2135], ["Si", 0.3333, 0.6667, 0.2135], ["Si", 0.3333, 0.1667, 0.2135], ["Si", 0.5, 0.5, 0.2135], ["Si", 0.6667, 0.8333, 0.2135], ["Si", 0.5, 1.0, 0.2135], ["Si", 0.6667, 0.3333, 0.2135], ["Si", 0.8333, 0.6667, 0.2135], ["Si", 0.8333, 0.1667, 0.2135], ["C", 0.1667, 0.6667, 0.2269], ["C", 0.3333, 0.0, 0.2269], ["C", 0.1667, 0.1667, 0.2269], ["C", 0.3333, 0.5, 0.2269], ["C", 0.5, 0.8333, 0.2269], ["C", 0.5, 0.3333, 0.2269], ["C", 0.6667, 0.6667, 0.2269], ["C", 0.8333, 0.0, 0.2269], ["C", 0.6667, 0.1667, 0.2269], ["C", 0.8333, 0.5, 0.2269], ["C", 0.0, 0.8333, 0.2269], ["C", 0.0, 0.3333, 0.2269], ["H", 0.1667, 0.6667, 0.2496], ["H", 0.3333, 0.0, 0.2496], ["H", 0.1667, 0.1667, 0.2496], ["H", 0.3333, 0.5, 0.2496], ["H", 0.5, 0.8333, 0.2496], ["H", 0.5, 0.3333, 0.2496], ["H", 0.6667, 0.6667, 0.2496], ["H", 0.8333, 0.0, 0.2496], ["H", 0.6667, 0.1667, 0.2496], ["H", 0.8333, 0.5, 0.2496], ["H", 0.0, 0.8333, 0.2496], ["H", 0.0, 0.3333, 0.2496], ["O", 0.0825, 0.6672, 0.7886], ["Y", 0.9713, 0.4016, 0.7088], ["Y", 0.1882, 0.9855, 0.939], ["O", 0.1722, 0.3212, 0.9081], ["Y", 0.9723, 0.6598, 0.646], ["Y", 0.5609, 0.953, 0.8108], ["N", 0.9979, 0.9992, 0.9594], ["Y", 0.289, 0.2511, 0.8771], ["O", 0.16, 0.8162, 0.9653], ["O", 0.9455, 0.8689, 0.7617], ["O", 0.5731, 0.5482, 0.7411], ["Y", 0.326, 0.0081, 0.6465], ["O", 0.0574, 0.3102, 0.7936], ["O", 0.8379, 0.1822, 0.9655], ["O", 0.0885, 0.0501, 0.7167], ["O", 0.8607, 0.1524, 0.6149], ["O", 0.7154, 0.3801, 0.9002], ["O", 0.4545, 0.7262, 0.7332], ["O", 0.4174, 0.9831, 0.9118], ["O", 0.3436, 0.1808, 0.6175], ["Y", 0.2905, 0.7684, 0.7683], ["O", 0.3479, 0.167, 0.9642], ["O", 0.4412, 0.3407, 0.9146], ["Y", 0.3235, 0.9404, 0.8657], ["O", 0.9745, 0.8416, 0.6693], ["N", 0.1015, 0.0556, 0.8097], ["O", 0.3833, 0.6189, 0.6738], ["Y", 0.6996, 0.9432, 0.8732], ["O", 0.7376, 0.1267, 0.8439], ["Y", 0.5374, 0.2093, 0.9302], ["O", 0.0849, 0.5956, 0.6791], ["O", 0.3445, 0.66, 0.9637], ["Y", 0.9835, 0.8186, 0.7184], ["N", 0.4342, 0.1655, 0.8485], ["O", 0.8173, 0.6583, 0.9665], ["O", 0.0055, 0.5004, 0.6179], ["O", 0.3843, 0.9749, 0.7921], ["O", 0.3953, 0.8999, 0.6747], ["Y", 0.6988, 0.799, 0.7645], ["Y", 0.9106, 0.0755, 0.6982], ["Y", 0.5017, 0.8165, 0.6428], ["O", 0.0961, 0.812, 0.8468], ["O", 0.7434, 0.6684, 0.7981], ["Y", 0.9775, 0.1768, 0.9342], ["O", 0.022, 0.2877, 0.6755], ["O", 0.162, 0.5337, 0.7438], ["O", 0.16, 0.3267, 0.9658], ["O", 0.7178, 0.7475, 0.8612], ["O", 0.5084, 0.0167, 0.9659], ["O", 0.5457, 0.662, 0.9199], ["Y", 0.5226, 0.3782, 0.6437], ["O", 0.1552, 0.8322, 0.618], ["O", 0.4603, 0.4155, 0.7978], ["Y", 0.7871, 0.8128, 0.9391], ["O", 0.1773, 0.0144, 0.8938], ["Y", 0.6585, 0.4474, 0.7749], ["Y", 0.6748, 0.2873, 0.8489], ["O", 0.4827, 0.8672, 0.8539], ["Y", 0.5781, 0.6663, 0.7013], ["Y", 0.1716, 0.4703, 0.6465], ["O", 0.7371, 0.9846, 0.6653], ["Y", 0.3393, 0.1625, 0.8014], ["Y", 0.8699, 0.9269, 0.6344], ["Y", 0.5464, 0.6138, 0.8247], ["Y", 0.2924, 0.725, 0.7029], ["O", 0.4281, 0.2065, 0.6818], ["O", 0.8402, 0.6883, 0.6155], ["Y", 0.0373, 0.118, 0.763], ["O", 0.4945, 0.5061, 0.6149], ["N", 0.5088, 0.0141, 0.6211], ["Y", 0.3195, 0.113, 0.7244], ["O", 0.2671, 0.2432, 0.7569], ["O", 0.4522, 0.4631, 0.8607], ["O", 0.6474, 0.8325, 0.9686], ["O", 0.5236, 0.2472, 0.7471], ["O", 0.7427, 0.9797, 0.9179], ["N", 0.4689, 0.7188, 0.7926], ["O", 0.6465, 0.5297, 0.6787], ["Y", 0.3417, 0.461, 0.9374], ["O", 0.7711, 0.3212, 0.6825], ["Y", 0.9965, 0.8043, 0.8027], ["Y", 0.8621, 0.5263, 0.9369], ["Y", 0.9491, 0.1364, 0.8242], ["Y", 0.9684, 0.8644, 0.8722], ["Y", 0.3555, 0.4885, 0.7619], ["O", 0.2216, 0.8658, 0.73], ["Y", 0.9708, 0.4403, 0.7774], ["O", 0.6748, 0.3378, 0.6183], ["O", 0.8364, 0.4695, 0.7404], ["O", 0.9413, 0.055, 0.8682], ["Y", 0.501, 0.855, 0.9372], ["O", 0.6793, 0.3502, 0.9643], ["O", 0.7787, 0.8437, 0.7179], ["Y", 0.7317, 0.1808, 0.6456], ["O", 0.7663, 0.3799, 0.8069], ["O", 0.0008, 0.4996, 0.9647], ["N", 0.6683, 0.8198, 0.6159], ["O", 0.9238, 0.2041, 0.7343], ["Y", 0.6198, 0.549, 0.8915], ["O", 0.3197, 0.6588, 0.6161], ["Y", 0.6426, 0.3725, 0.7091], ["O", 0.1731, 0.33, 0.6155], ["O", 0.867, 0.705, 0.9091], ["O", 0.7788, 0.993, 0.7928]]}, "structure_after_r2scan": {"lattice_angstrom": [[9.228, 5.328, 0.0], [-9.228, 5.328, 0.0], [0.0, 0.0, 47.168]], "sites_fractional": [["Si", 0.9999, 0.4994, 0.5826], ["Si", 0.1679, 0.8343, 0.5821], ["Si", 0.0029, 0.0011, 0.5714], ["Si", 0.1688, 0.3354, 0.5817], ["Si", 0.3299, 0.6646, 0.5816], ["Si", 0.3377, 0.1698, 0.5822], ["Si", 0.4987, 0.5024, 0.5808], ["Si", 0.6594, 0.8247, 0.5808], ["Si", 0.5035, 0.0026, 0.5847], ["Si", 0.6687, 0.3347, 0.5829], ["Si", 0.8289, 0.6681, 0.5809], ["Si", 0.8409, 0.1654, 0.5809], ["C", 0.1644, 0.667, 0.5683], ["C", 0.3347, 0.0012, 0.5693], ["C", 0.1706, 0.1692, 0.5677], ["C", 0.3324, 0.5004, 0.5673], ["C", 0.4969, 0.8338, 0.5683], ["C", 0.5021, 0.3342, 0.5683], ["C", 0.6652, 0.6644, 0.5663], ["C", 0.8326, 0.9963, 0.5668], ["C", 0.6712, 0.1679, 0.5694], ["C", 0.8339, 0.5014, 0.569], ["C", 0.0012, 0.8323, 0.5673], ["C", 0.0021, 0.3348, 0.568], ["Si", 0.1666, 0.6668, 0.5283], ["Si", 0.3345, 0.9999, 0.5287], ["Si", 0.1685, 0.1682, 0.5268], ["Si", 0.333, 0.5006, 0.5278], ["Si", 0.4986, 0.8331, 0.5284], ["Si", 0.501, 0.3333, 0.5283], ["Si", 0.6655, 0.6653, 0.5274], ["Si", 0.8321, 0.9989, 0.5265], ["Si", 0.6673, 0.1671, 0.5287], ["Si", 0.8327, 0.4995, 0.5285], ["Si", 0.0002, 0.8321, 0.5267], ["Si", 0.0005, 0.3347, 0.5281], ["C", 0.1667, 0.5, 0.5144], ["C", 0.3333, 0.8333, 0.5144], ["C", 0.1667, 1.0, 0.5144], ["C", 0.3333, 0.3333, 0.5144], ["C", 0.5, 0.6667, 0.5144], ["C", 0.5, 0.1667, 0.5144], ["C", 0.6667, 0.5, 0.5144], ["C", 0.8333, 0.8333, 0.5144], ["C", 0.6667, 1.0, 0.5144], ["C", 0.8333, 0.3333, 0.5144], ["C", 0.0, 0.6667, 0.5144], ["C", 0.0, 0.1667, 0.5144], ["Si", 0.1667, 0.5, 0.4742], ["Si", 0.3333, 0.8333, 0.4742], ["Si", 0.1667, 1.0, 0.4742], ["Si", 0.3333, 0.3333, 0.4742], ["Si", 0.5, 0.6667, 0.4742], ["Si", 0.5, 0.1667, 0.4742], ["Si", 0.6667, 0.5, 0.4742], ["Si", 0.8333, 0.8333, 0.4742], ["Si", 0.6667, 1.0, 0.4742], ["Si", 0.8333, 0.3333, 0.4742], ["Si", 0.0, 0.6667, 0.4742], ["Si", 0.0, 0.1667, 0.4742], ["C", 0.1667, 0.6667, 0.4609], ["C", 0.3333, 0.0, 0.4609], ["C", 0.1667, 0.1667, 0.4609], ["C", 0.3333, 0.5, 0.4609], ["C", 0.5, 0.8333, 0.4609], ["C", 0.5, 0.3333, 0.4609], ["C", 0.6667, 0.6667, 0.4609], ["C", 0.8333, 0.0, 0.4609], ["C", 0.6667, 0.1667, 0.4609], ["C", 0.8333, 0.5, 0.4609], ["C", 0.0, 0.8333, 0.4609], ["C", 0.0, 0.3333, 0.4609], ["Si", 0.1667, 0.6667, 0.4208], ["Si", 0.3333, 0.0, 0.4208], ["Si", 0.1667, 0.1667, 0.4208], ["Si", 0.3333, 0.5, 0.4208], ["Si", 0.5, 0.8333, 0.4208], ["Si", 0.5, 0.3333, 0.4208], ["Si", 0.6667, 0.6667, 0.4208], ["Si", 0.8333, 0.0, 0.4208], ["Si", 0.6667, 0.1667, 0.4208], ["Si", 0.8333, 0.5, 0.4208], ["Si", 0.0, 0.8333, 0.4208], ["Si", 0.0, 0.3333, 0.4208], ["C", 1.0, 0.5, 0.4076], ["C", 0.1667, 0.8333, 0.4076], ["C", 0.0, 0.0, 0.4076], ["C", 0.1667, 0.3333, 0.4076], ["C", 0.3333, 0.6667, 0.4076], ["C", 0.3333, 0.1667, 0.4076], ["C", 0.5, 0.5, 0.4076], ["C", 0.6667, 0.8333, 0.4076], ["C", 0.5, 1.0, 0.4076], ["C", 0.6667, 0.3333, 0.4076], ["C", 0.8333, 0.6667, 0.4076], ["C", 0.8333, 0.1667, 0.4076], ["Si", 1.0, 0.5, 0.3675], ["Si", 0.1667, 0.8333, 0.3675], ["Si", 0.0, 0.0, 0.3675], ["Si", 0.1667, 0.3333, 0.3675], ["Si", 0.3333, 0.6667, 0.3675], ["Si", 0.3333, 0.1667, 0.3675], ["Si", 0.5, 0.5, 0.3675], ["Si", 0.6667, 0.8333, 0.3675], ["Si", 0.5, 1.0, 0.3675], ["Si", 0.6667, 0.3333, 0.3675], ["Si", 0.8333, 0.6667, 0.3675], ["Si", 0.8333, 0.1667, 0.3675], ["C", 0.1667, 0.6667, 0.3541], ["C", 0.3333, 0.0, 0.3541], ["C", 0.1667, 0.1667, 0.3541], ["C", 0.3333, 0.5, 0.3541], ["C", 0.5, 0.8333, 0.3541], ["C", 0.5, 0.3333, 0.3541], ["C", 0.6667, 0.6667, 0.3541], ["C", 0.8333, 0.0, 0.3541], ["C", 0.6667, 0.1667, 0.3541], ["C", 0.8333, 0.5, 0.3541], ["C", 0.0, 0.8333, 0.3541], ["C", 0.0, 0.3333, 0.3541], ["H", 0.1667, 0.6667, 0.3314], ["H", 0.3333, 0.0, 0.3314], ["H", 0.1667, 0.1667, 0.3314], ["H", 0.3333, 0.5, 0.3314], ["H", 0.5, 0.8333, 0.3314], ["H", 0.5, 0.3333, 0.3314], ["H", 0.6667, 0.6667, 0.3314], ["H", 0.8333, 0.0, 0.3314], ["H", 0.6667, 0.1667, 0.3314], ["H", 0.8333, 0.5, 0.3314], ["H", 0.0, 0.8333, 0.3314], ["H", 0.0, 0.3333, 0.3314], ["Si", 0.0017, 0.4986, 0.9986], ["Si", 0.1641, 0.8273, 0.9993], ["Si", 0.9965, 0.9978, 0.9963], ["Si", 0.161, 0.3271, 0.9997], ["Si", 0.3329, 0.6665, 0.9983], ["Si", 0.3315, 0.1634, 0.9991], ["Si", 0.5001, 0.5001, 0.0081], ["Si", 0.6615, 0.8363, 0.0022], ["Si", 0.5005, 0.0045, 0.0001], ["Si", 0.6713, 0.3364, 0.9991], ["Si", 0.8321, 0.6644, 0.0008], ["Si", 0.8318, 0.1687, 0.9992], ["C", 0.1672, 0.6637, 0.0128], ["C", 0.3308, 0.9985, 0.013], ["C", 0.165, 0.1633, 0.0122], ["C", 0.3309, 0.498, 0.0125], ["C", 0.4948, 0.8338, 0.0138], ["C", 0.5003, 0.332, 0.0125], ["C", 0.6664, 0.6681, 0.0143], ["C", 0.8332, 0.0009, 0.0128], ["C", 0.6667, 0.1697, 0.0134], ["C", 0.8348, 0.5001, 0.0133], ["C", 0.9984, 0.8327, 0.0123], ["C", 0.9998, 0.333, 0.0133], ["Si", 0.167, 0.6664, 0.0528], ["Si", 0.3321, 0.9991, 0.0529], ["Si", 0.165, 0.1645, 0.0526], ["Si", 0.332, 0.4997, 0.0539], ["Si", 0.4982, 0.834, 0.0534], ["Si", 0.5, 0.332, 0.054], ["Si", 0.6675, 0.6675, 0.0546], ["Si", 0.8342, 0.001, 0.0528], ["Si", 0.6674, 0.1675, 0.0531], ["Si", 0.8345, 0.4997, 0.0531], ["Si", 0.0001, 0.8338, 0.0526], ["Si", 0.9995, 0.3329, 0.053], ["C", 0.1667, 0.5, 0.0666], ["C", 0.3333, 0.8333, 0.0666], ["C", 0.1667, 1.0, 0.0666], ["C", 0.3333, 0.3333, 0.0666], ["C", 0.5, 0.6667, 0.0666], ["C", 0.5, 0.1667, 0.0666], ["C", 0.6667, 0.5, 0.0666], ["C", 0.8333, 0.8333, 0.0666], ["C", 0.6667, 1.0, 0.0666], ["C", 0.8333, 0.3333, 0.0666], ["C", 0.0, 0.6667, 0.0666], ["C", 0.0, 0.1667, 0.0666], ["Si", 0.1667, 0.5, 0.1068], ["Si", 0.3333, 0.8333, 0.1068], ["Si", 0.1667, 1.0, 0.1068], ["Si", 0.3333, 0.3333, 0.1068], ["Si", 0.5, 0.6667, 0.1068], ["Si", 0.5, 0.1667, 0.1068], ["Si", 0.6667, 0.5, 0.1068], ["Si", 0.8333, 0.8333, 0.1068], ["Si", 0.6667, 1.0, 0.1068], ["Si", 0.8333, 0.3333, 0.1068], ["Si", 0.0, 0.6667, 0.1068], ["Si", 0.0, 0.1667, 0.1068], ["C", 0.1667, 0.6667, 0.1201], ["C", 0.3333, 0.0, 0.1201], ["C", 0.1667, 0.1667, 0.1201], ["C", 0.3333, 0.5, 0.1201], ["C", 0.5, 0.8333, 0.1201], ["C", 0.5, 0.3333, 0.1201], ["C", 0.6667, 0.6667, 0.1201], ["C", 0.8333, 0.0, 0.1201], ["C", 0.6667, 0.1667, 0.1201], ["C", 0.8333, 0.5, 0.1201], ["C", 0.0, 0.8333, 0.1201], ["C", 0.0, 0.3333, 0.1201], ["Si", 0.1667, 0.6667, 0.1602], ["Si", 0.3333, 0.0, 0.1602], ["Si", 0.1667, 0.1667, 0.1602], ["Si", 0.3333, 0.5, 0.1602], ["Si", 0.5, 0.8333, 0.1602], ["Si", 0.5, 0.3333, 0.1602], ["Si", 0.6667, 0.6667, 0.1602], ["Si", 0.8333, 0.0, 0.1602], ["Si", 0.6667, 0.1667, 0.1602], ["Si", 0.8333, 0.5, 0.1602], ["Si", 0.0, 0.8333, 0.1602], ["Si", 0.0, 0.3333, 0.1602], ["C", 1.0, 0.5, 0.1734], ["C", 0.1667, 0.8333, 0.1734], ["C", 0.0, 0.0, 0.1734], ["C", 0.1667, 0.3333, 0.1734], ["C", 0.3333, 0.6667, 0.1734], ["C", 0.3333, 0.1667, 0.1734], ["C", 0.5, 0.5, 0.1734], ["C", 0.6667, 0.8333, 0.1734], ["C", 0.5, 1.0, 0.1734], ["C", 0.6667, 0.3333, 0.1734], ["C", 0.8333, 0.6667, 0.1734], ["C", 0.8333, 0.1667, 0.1734], ["Si", 1.0, 0.5, 0.2135], ["Si", 0.1667, 0.8333, 0.2135], ["Si", 0.0, 0.0, 0.2135], ["Si", 0.1667, 0.3333, 0.2135], ["Si", 0.3333, 0.6667, 0.2135], ["Si", 0.3333, 0.1667, 0.2135], ["Si", 0.5, 0.5, 0.2135], ["Si", 0.6667, 0.8333, 0.2135], ["Si", 0.5, 1.0, 0.2135], ["Si", 0.6667, 0.3333, 0.2135], ["Si", 0.8333, 0.6667, 0.2135], ["Si", 0.8333, 0.1667, 0.2135], ["C", 0.1667, 0.6667, 0.2269], ["C", 0.3333, 0.0, 0.2269], ["C", 0.1667, 0.1667, 0.2269], ["C", 0.3333, 0.5, 0.2269], ["C", 0.5, 0.8333, 0.2269], ["C", 0.5, 0.3333, 0.2269], ["C", 0.6667, 0.6667, 0.2269], ["C", 0.8333, 0.0, 0.2269], ["C", 0.6667, 0.1667, 0.2269], ["C", 0.8333, 0.5, 0.2269], ["C", 0.0, 0.8333, 0.2269], ["C", 0.0, 0.3333, 0.2269], ["H", 0.1667, 0.6667, 0.2496], ["H", 0.3333, 0.0, 0.2496], ["H", 0.1667, 0.1667, 0.2496], ["H", 0.3333, 0.5, 0.2496], ["H", 0.5, 0.8333, 0.2496], ["H", 0.5, 0.3333, 0.2496], ["H", 0.6667, 0.6667, 0.2496], ["H", 0.8333, 0.0, 0.2496], ["H", 0.6667, 0.1667, 0.2496], ["H", 0.8333, 0.5, 0.2496], ["H", 0.0, 0.8333, 0.2496], ["H", 0.0, 0.3333, 0.2496], ["O", 0.0624, 0.6516, 0.7877], ["Y", 0.9597, 0.3939, 0.7087], ["Y", 0.1841, 0.9827, 0.9386], ["O", 0.159, 0.3195, 0.9063], ["Y", 0.9766, 0.6671, 0.645], ["Y", 0.5449, 0.9435, 0.8111], ["N", 0.9937, 0.9963, 0.9591], ["Y", 0.2804, 0.243, 0.8766], ["O", 0.1601, 0.8166, 0.965], ["O", 0.9207, 0.8494, 0.7618], ["O", 0.5369, 0.5364, 0.7442], ["Y", 0.3243, 0.0088, 0.6461], ["O", 0.0574, 0.307, 0.7926], ["O", 0.8341, 0.1791, 0.9653], ["O", 0.0645, 0.0381, 0.7176], ["O", 0.8612, 0.147, 0.6147], ["O", 0.7035, 0.3739, 0.9002], ["O", 0.4449, 0.744, 0.7328], ["O", 0.4061, 0.9788, 0.9123], ["O", 0.3407, 0.1795, 0.6168], ["Y", 0.2772, 0.7555, 0.7681], ["O", 0.3438, 0.1648, 0.9642], ["O", 0.428, 0.3336, 0.9148], ["Y", 0.3094, 0.9298, 0.8663], ["O", 0.9629, 0.8376, 0.6691], ["N", 0.0758, 0.0351, 0.8108], ["O", 0.3671, 0.6094, 0.6745], ["Y", 0.6887, 0.9368, 0.8732], ["O", 0.7239, 0.1185, 0.8436], ["Y", 0.5295, 0.205, 0.9308], ["O", 0.0693, 0.585, 0.6786], ["O", 0.3421, 0.6564, 0.9636], ["Y", 0.961, 0.8057, 0.7181], ["N", 0.4183, 0.1538, 0.8485], ["O", 0.811, 0.6545, 0.9663], ["O", 0.0008, 0.4987, 0.6176], ["O", 0.3673, 0.9621, 0.7923], ["O", 0.3786, 0.8885, 0.6736], ["Y", 0.6703, 0.7826, 0.7646], ["Y", 0.8893, 0.0661, 0.6992], ["Y", 0.4936, 0.8103, 0.6433], ["O", 0.0832, 0.7979, 0.8472], ["O", 0.7211, 0.6515, 0.7981], ["Y", 0.97, 0.1714, 0.9342], ["O", 0.0097, 0.2782, 0.6757], ["O", 0.1468, 0.5223, 0.7438], ["O", 0.1604, 0.3244, 0.9652], ["O", 0.7067, 0.7403, 0.8611], ["O", 0.5078, 0.0166, 0.9657], ["O", 0.5392, 0.6549, 0.92], ["Y", 0.5136, 0.3749, 0.6438], ["O", 0.1539, 0.836, 0.6172], ["O", 0.4364, 0.3961, 0.7997], ["Y", 0.7827, 0.8088, 0.9388], ["O", 0.165, 0.0082, 0.8934], ["Y", 0.6332, 0.4319, 0.7746], ["Y", 0.6592, 0.2777, 0.8486], ["O", 0.4707, 0.8614, 0.8546], ["Y", 0.5497, 0.6481, 0.7037], ["Y", 0.1612, 0.4648, 0.6466], ["O", 0.7273, 0.9786, 0.6646], ["Y", 0.3149, 0.1413, 0.8022], ["Y", 0.858, 0.927, 0.635], ["Y", 0.5318, 0.6039, 0.8253], ["Y", 0.2766, 0.7216, 0.7029], ["O", 0.4109, 0.1945, 0.6814], ["O", 0.8407, 0.6929, 0.615], ["Y", 0.0109, 0.0953, 0.7633], ["O", 0.4964, 0.5075, 0.6148], ["N", 0.5067, 0.0111, 0.621], ["Y", 0.2974, 0.0995, 0.7242], ["O", 0.2436, 0.2175, 0.7588], ["O", 0.442, 0.4559, 0.8616], ["O", 0.643, 0.8254, 0.9685], ["O", 0.5031, 0.236, 0.7462], ["O", 0.7336, 0.974, 0.918], ["N", 0.4498, 0.706, 0.7934], ["O", 0.6232, 0.5145, 0.6808], ["Y", 0.3263, 0.4568, 0.9345], ["O", 0.7535, 0.2968, 0.6834], ["Y", 0.9726, 0.7837, 0.8023], ["Y", 0.8564, 0.5216, 0.9368], ["Y", 0.9365, 0.1296, 0.824], ["Y", 0.9586, 0.8606, 0.871], ["Y", 0.3148, 0.4522, 0.7668], ["O", 0.1999, 0.8553, 0.7295], ["Y", 0.9517, 0.4263, 0.7765], ["O", 0.6699, 0.3364, 0.6183], ["O", 0.8169, 0.4577, 0.7401], ["O", 0.9282, 0.0498, 0.8679], ["Y", 0.4964, 0.8532, 0.9376], ["O", 0.6737, 0.3496, 0.9642], ["O", 0.7561, 0.8287, 0.7178], ["Y", 0.7269, 0.178, 0.6444], ["O", 0.7456, 0.3648, 0.8063], ["O", 0.9981, 0.498, 0.9643], ["N", 0.662, 0.8202, 0.6156], ["O", 0.9087, 0.198, 0.7352], ["Y", 0.6131, 0.5427, 0.8916], ["O", 0.3151, 0.6557, 0.616], ["Y", 0.6259, 0.3526, 0.7087], ["O", 0.1714, 0.328, 0.6156], ["O", 0.8586, 0.6995, 0.9085], ["O", 0.7637, 0.985, 0.7925]]}, "definitions": "The barrier for holes is the channel's valence edge less the insulator's, and that for electrons is the insulator's conduction edge less the channel's. By our own rule, the glass's valence edge passes over one filled level for every 20 anions, which in oxides usually puts it 0.2 to 0.7 eV under the highest, and with nitrogen can put it further. Its conduction edge passes over up to as many empty levels that are spread over fewer than ten atoms.", "run_times": ["r²SCAN and HSE06 on the channel's crystal (8 atoms): 8 s on 16 vCPUs (Intel Xeon).", "melt, quench and vibrations of the glass with PET-MAD, 6 runs (102 atoms): 1,821 to 2,378 s each on 4 vCPUs (AMD EPYC).", "r²SCAN relaxation of the glass in the DFT code, 6 runs (102 atoms): 200 to 579 s each on 16 vCPUs (AMD EPYC, Intel Xeon).", "levels of the glass in the DFT code, once with HSE06 and twice with dielectric-dependent PBE0, 6 runs (102 atoms): 327 to 630 s each on 16 vCPUs (AMD EPYC, Intel Xeon).", "melt and quench of the insulator on the channel with PET-MAD, 10 runs (272 atoms): 555 to 1,531 s each on 16 vCPUs (AMD EPYC, Intel Xeon).", "r²SCAN relaxation of the stack in the DFT code, 10 runs (368 atoms): 275 to 807 s each on 16 vCPUs (AMD EPYC, Intel Xeon)."]}